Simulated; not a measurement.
{"formula": "Mg2Pd2Ga", "space_group": "C2/c", "property": "orbital make-up of the electronic states", "method": {"name": "r²SCAN, with Löwdin's projections of the states", "program": "our DFT code", "known_error": "In our tests on 61 crystals, our DFT code and VASP agreed within 0.05 eV on a centre and 1 point on a share nine times in ten, but another choice of orbitals often changes a share by 10 to 60% of itself, and typically moves a centre by 0.1 eV, or by 0.3 for an early metal's d and 0.7 for a metal's p."}, "notes": ["Our DFT code projects the states on free atoms' orbitals, made orthogonal by Löwdin's method, and our own script averages over energy, so counts and shares are approximate.", "A shell's centre is the mean energy of the middle 80% of its filled states, over all its element's atoms, and its marks are the means around their 10% and 90% points. Its count includes its share of the bonds, so a formally empty shell has one too.", "Energies are from the Fermi level, and states are counted down to −12 eV, or −17 for Ga 4s and Ga 4p. A shell may have gaps between its marks, so its centre is a mean and needn't be a level. Weight in a distant band can pull a mark far out, and the centre too.", "Densities of states are of both spins, and are converged to about 5%, except beside narrow peaks and in dips. Those at the Fermi level are averaged over about 0.1 eV, so beside a steep edge they take in its tail.", "The rest of the states lies in shells that aren't named, such as most elements' outer s, or in no orbital, as between the atoms. Most metals' empty p shells aren't projected on, so their neighbours' counts and shares take in part of that weight."], "values": {"filled_shells": {"Pd 4d": {"electrons_per_atom": 9.5, "centre_eV": -3.36, "lower_mark_eV": -4.7, "upper_mark_eV": -2.0}, "Ga 4s": {"electrons_per_atom": 1.4, "centre_eV": -6.46, "lower_mark_eV": -8.4, "upper_mark_eV": -1.4}, "Ga 4p": {"electrons_per_atom": 2.8, "centre_eV": -3.12, "lower_mark_eV": -5.4, "upper_mark_eV": -0.4}}, "states_at_the_fermi_level_per_eV_per_atom": 0.31, "mean_states_per_eV_per_atom_in_ranges_from_the_fermi_level": {"−1.5 to 0 eV": 0.34, "−0.3 to 0 eV": 0.31, "0 to 0.3 eV": 0.29, "0 to 1.5 eV": 0.29}, "shares_at_the_fermi_level_percent": {"Ga 4p": 41, "Pd 4d": 21, "Ga 4s": 4, "the rest": 33}, "states_at_the_fermi_level_per_eV_per_atom_of_its_element": {"Pd 4d": 0.16, "Ga 4s": 0.067, "Ga 4p": 0.64}}, "structure": {"cell": {"a": 9.692, "b": 5.177, "c": 7.149, "beta": 105.99}, "sites": [["Mg", "8f", 0.1586, 0.1384, 0.1519], ["Pd", "8f", 0.1256, 0.3617, 0.4969], ["Ga", "4e", 0, 0.6881, 0.25]], "relaxed_in": "r²SCAN", "starting_structure": "a guess, made by putting other elements into another crystal's structure, and relaxing or resizing it with learned potentials"}, "ground_state": {"method": "r²SCAN", "program": "our DFT code", "energy_above_hull_meV_per_atom": 38, "magnetic_order": "none"}, "notes_on_the_results": {"notes": ["Within 1.5 eV of the Fermi level the density of states, per eV and atom and averaged over about 0.1 eV, is highest (0.39) at the lower end of that range. Within 1.5 eV of the Fermi level it is lowest (0.25) at +0.30 eV.", "The remaining notes are on the crystal's structure and ground state.", "Another structure of this formula, one from Alexandria in space group Immm, lies 9 meV per atom below the crystal."]}, "run_times": {"this_property": ["Our DFT code, r²SCAN single point with density of states (10 atoms, 320 k-points, 2,250-point k-mesh for the density of states): 47 s on 16 vCPUs (Intel Xeon)."]}}